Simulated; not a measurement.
{"step": "CH2C* → CHC* + H*", "face": "D0₂₃-ZrAl₃(110)", "about": "Part of a network of reactions for the thermal atomic layer deposition of ZrAl3 on itself. The slab was cut from the crystal at rev-vdW-DF2's lattice (a = 4.007, c = 17.296 Å), and is 8.6 Å thick, with its lowest 57% of atoms held and Al outermost. In rev-vdW-DF2 it had the lowest surface energy of 26 endings of 5 low-index faces that aren't polar, each in its smallest cell, at chemical potentials midway between those of the film's equilibria with its two neighbouring solids. In rev-vdW-DF2's tests of this slab with Cl, CO and an adatom, a finer k-mesh than the energies' moved an energy of adsorption by up to 0.03 eV (1.9%), a wider cell (where the site was the same) by 0.01 eV (0.7%), and more held layers by 0.05 eV (3.6%), where the percentages are of those energies' mean size. The film is taken to be this form of the crystal, though it may grow in another, or be amorphous.", "method": "Plane-wave PAW DFT in our DFT code. rev-vdW-DF2 made the structures and vibrations, from starts that learned potentials proposed, and r²SCAN+rVV10, optB88-vdW and RPBE are single points on those structures. optB88-vdW is close kin to rev-vdW-DF2, so their agreement shows little, and RPBE has no dispersion, so it binds large fragments too weakly. A star marks what is adsorbed. Each fragment is alone in its cell on a clean face, where a film that grows is crowded and rough. Energies are electronic, with no zero-point energy unless they say so. The slab is Al66Zr18, with its lowest 48 atoms held, in a cell of 1.47 nm² by 22.5 Å, with a dipole correction. Its k-mesh is 2×2 shifted for structures and 3×3 shifted for energies, which are extrapolated from a Gaussian smearing of 0.2 eV. Each energy had a search for lower electronic states. rev-vdW-DF2's also tested for a magnet, and the other methods have spin only where it found one. Wavenumbers are with the slab held still, so by the reduced mass the stretch of a bond to one of its atoms is too low, by up to about half where that atom is much the lighter. Reactants and products are each at their lowest found, and apart, from runs that aren't among those timed here. Atoms count as bonded within 1.22 times the sum of their covalent radii plus 0.1 Å, and hollows of different stacking aren't told apart.", "search": "The learned potential PET-MAD began 18 scans and 40 guesses with the bonds half made, and refined the lowest, which it also tried at 24 other places. Another learned potential climbed from 32 copies of the lowest tops. DFT tried 2 of the lowest paths, and a lower one may exist. Moves between sites and conformers are taken to be faster than the step. One calculator jumped between all these structures, which is the likely cause of any warning on its trajectory's energy.", "known_errors": ["Against 15 barriers of small molecules on Ru, Rh, Ir and NiAl, derived from measurements (three are those of functionals that match molecular beams, one of them RPBE), the mean absolute error was 0.41 eV (46% of the mean size) in rev-vdW-DF2, 0.50 (55%) in r²SCAN+rVV10, 0.35 (39%) in optB88-vdW and 0.16 (18%) in RPBE. On average rev-vdW-DF2 put the 7 from the gas 0.56 eV (77%) too low, the 5 splittings on the surface 0.29 eV (31%) too low and the 3 recombinations 0.28 eV (22%) too high. In rev-vdW-DF2, 29 differences between them of over 0.2 eV (0.87 on average) were 58% off, and 86% had the right sign. So rev-vdW-DF2 missed our pass mark (0.2 eV and 25%, with differences under 50% off and 85% right in sign). RPBE met it. Trends between faces are barely tested. No measured case had a halogen, a precursor or a large ligand, or was on Mo or a silicide.", "A random 162 steps were searched again on PET-MAD alone, about three times as hard and from another seed. In rev-vdW-DF2 its top was over 0.1 eV lower (about 14% of a typical barrier) in 24, and that much higher in 11. Only 10 of the lower ones were converged saddles that lead to the products, and those were at most 0.5 eV lower.", "As a test of the program alone, VASP made r²SCAN+rVV10 single points on the same structures for 1099 steps of smaller fragments without spin. Its barriers differed from our DFT code's by a mean 0.004 eV (0.6% of their mean size), and by at most 0.03."], "outcome": "The top is a saddle that was converged on DFT's forces, with a negative curvature along its mode. DFT relaxations from its two sides gave the structures before and after it. Those could stop at 0.05 eV/Å, so either may be a shelf and no true minimum.", "top_above_the_reactants_eV": {"rev-vdW-DF2": 1.2, "r²SCAN+rVV10": 1.27, "optB88-vdW": 1.22, "RPBE": 1.26, "range": "0.07 eV, 6% of their mean size (0.07 eV without RPBE)"}, "reaction_energy_eV": {"rev-vdW-DF2": 0.55, "r²SCAN+rVV10": 0.56, "optB88-vdW": 0.56, "RPBE": 0.6, "range": "0.05 eV, 9% of their mean size (0.01 eV without RPBE)", "signs": "agree"}, "rates": {"about": "By transition-state theory, at kT/h over the highest in free energy of the top and the two sides, with no tunnelling, diffusion or count of equivalent paths. Where two fragments meet, a constant is per site, and is to be multiplied by both coverages. The adsorbate's atoms vibrate harmonically on a rigid slab, with imaginary modes and those under 50 cm⁻¹ raised to that, which understates the entropy of what is loosely bound.", "°C": [200, 300, 400], "forward": {"rev-vdW-DF2_zero_point_change_to_the_top_eV": -0.18, "rev-vdW-DF2_prefactor_over_the_top_at_300_°C_per_s": "8.9e+12", "log10_rate_constant_per_s": {"rev-vdW-DF2": [2.0, 3.9, 5.4], "r²SCAN+rVV10": [1.2, 3.3, 4.8], "optB88-vdW": [1.8, 3.8, 5.3], "RPBE": [1.4, 3.5, 4.9], "range": [0.8, 0.6, 0.6], "range_without_RPBE": [0.8, 0.6, 0.6]}}, "backward": {"rev-vdW-DF2_zero_point_change_to_the_top_eV": -0.02, "rev-vdW-DF2_prefactor_over_the_top_at_300_°C_per_s": "1.4e+13", "log10_rate_constant_per_s": {"rev-vdW-DF2": [6.4, 7.6, 8.5], "r²SCAN+rVV10": [5.7, 7.1, 8.0], "optB88-vdW": [6.3, 7.6, 8.4], "RPBE": [6.3, 7.6, 8.4], "range": [0.7, 0.5, 0.5], "range_without_RPBE": [0.7, 0.5, 0.5]}}}, "in_rev-vdW-DF2": {"apart": {"CH2C*": "C to 2 Al and 1 Zr; C to 1 Zr", "CHC*": "C to 3 Al and 1 Zr; C to 2 Al", "H*": "H to 2 Al"}, "along_the_path": {"before": {"eV_against_the_top_on_the_structures_mesh": -1.2, "parting_C2–H4_Å": 1.1, "bonded": "C to 2 Al and 1 Zr; C to 1 Zr"}, "top": {"eV_against_the_top_on_the_structures_mesh": 0.0, "parting_C2–H4_Å": 1.9, "bonded": "C to 2 Al and 1 Zr (×2); H to 1 Al"}, "after": {"eV_against_the_top_on_the_structures_mesh": -0.51, "parting_C2–H4_Å": 3.33, "bonded": "C to 2 Al and 1 Zr (×2); H to 2 Al"}}, "at_the_top": {"bonds_to_the_slab_Å": {"C1–Al(s)": [1.97, 2.01], "C1–Zr(s)": [2.41], "C2–Zr(s)": [2.38], "C2–Al(s)": [2.53, 2.55], "H4–Al(s)": [1.67]}, "own_bonds_Å": {"C1–C2": 1.38, "C2–H3": 1.1}, "bader_charge_e": -2.53, "bader_charges_e": {"C1": -1.49, "C2": -0.57, "H3": 0.06, "H4": -0.54}, "work_function_eV": {"clean": 4.21, "with_it": 4.3}, "d_band_centre_of_the_bonded_atoms_when_clean_eV": 1.24, "largest_move_of_a_slab_atom_Å": 0.2, "wavenumbers_cm-1": "726i 227 266 384 430 473 559 806 975 1233 1531 2947", "structure_Å": "C1 0.00 0.00 0.60; C2 -0.83 1.06 0.91; H3 -0.73 1.70 1.80; H4 -2.57 0.79 1.61; Zr(s) -0.84 0.91 -1.47; Al(s) 1.82 0.40 -0.15; Al(s) -0.34 -1.77 -0.18; Al(s) -1.29 3.38 -0.05; Al(s) -3.23 1.28 0.15"}}, "run_times": ["a search for a fragment's poses with the learned potential PET-MAD (88 atoms): 153 s on 16 vCPUs (Intel Xeon).", "a search for a step's saddles with the learned potential PET-MAD (88 atoms): 834 s on 16 vCPUs (Intel Xeon).", "rev-vdW-DF2 search for a saddle and its ends in our DFT code, with the learned potential PET-MAD choosing the steps (88 atoms): 559 s on 16 vCPUs (Intel Xeon).", "rev-vdW-DF2 relaxation of a slab in our DFT code (84 atoms): 34 s on 16 vCPUs (Intel Xeon).", "rev-vdW-DF2 single point on a slab in our DFT code, with a search for lower electronic states, 3 runs (84 to 88 atoms): 20 to 526 s each on 16 vCPUs (AMD EPYC, Intel Xeon).", "r²SCAN+rVV10 single point on a slab in our DFT code, with a search for lower electronic states, 2 runs (84 to 88 atoms): 74 to 201 s each on 16 vCPUs (AMD EPYC, Intel Xeon).", "optB88-vdW single point on a slab in our DFT code, with a search for lower electronic states, 2 runs (84 to 88 atoms): 55 to 95 s each on 16 vCPUs (Intel Xeon).", "RPBE single point on a slab in our DFT code, with a search for lower electronic states, 2 runs (84 to 88 atoms): 25 to 35 s each on 16 vCPUs (AMD EPYC).", "searches for saddles and their ends with a learned potential, and not DFT (88 atoms): 15 s on one shared H100.", "rev-vdW-DF2 force constants of an adsorbate by finite differences in our DFT code (88 atoms): 274 s on 16 vCPUs (AMD EPYC)."]}